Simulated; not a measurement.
{"formula": "Cs4InBr5", "space_group": "I4", "property": "refractive index and optical absorption", "method": {"name": "r²SCAN+rVV10 by independent particles, moved to HSE06's gap, without excitons, local fields, phonons or spin–orbit coupling", "program": "dft", "known_error": "In our tests on 54 crystals with direct gaps over 1.2 eV, it missed the refractive index measured below the gap by 3% on average, while Abbe numbers were about a quarter too high, and absorption near the edge was often only half the measured."}, "notes": ["The onsets rest on HSE06's gap, which is too narrow in such halides, and leave out excitons, which lower a real edge and so take back part of that error. In our tests on five, that gap lay from 1.5 eV under the measured edge of absorption to 0.3 above it.", "Coordinates of k are in the reciprocal axes of the conventional cell.", "The remaining notes are on the crystal's structure and ground state.", "The gap of a halide in r²SCAN+rVV10 is typically 25 to 35% too narrow, by our tests."], "caution": "The crystal's structure or ground state is in some doubt; see the notes after the results.", "values": {"refractive_index_at_long_wavelengths": 1.76, "electronic_permittivity": 3.09, "refractive_index_at_589_nm": 1.81, "refractive_index_at_589_nm_by_polarisation": {"across c": 1.8, "along c": 1.82}, "birefringence_at_long_wavelengths": 0.011, "birefringence_at_589_nm": 0.018, "abbe_number": 19, "onset_of_direct_absorption_at_1_per_μm_eV": 4.05, "onset_above_band_gap_eV": 0.04, "onset_of_direct_absorption_at_10_per_μm_eV": 4.05, "direct_absorption_at_589_nm_per_μm": 0, "efficiency_of_an_ideal_solar_cell_0.5_μm_thick_by_direct_absorption_percent": 0.0}, "structure": {"cell": {"a": 11.077, "c": 7.186}, "sites": [["Cs", "8c", 0.0944, 0.2937, 0], ["In", "2a", 0, 0, 0.541], ["Br", "2a", 0, 0, 0.143], ["Br", "8c", 0.0928, 0.2864, 0.5009]], "relaxed_in": "r²SCAN+rVV10", "starting_structure": "a calculated one from the Alexandria database"}, "ground_state": {"method": "r²SCAN+rVV10", "program": "dft", "energy_above_hull_meV_per_atom": 56, "magnetic_order": "none"}, "notes_on_the_results": {"notes": ["Every transition is moved up by 0.47 eV, which makes the least direct gap 4.05 eV, as in HSE06. The band gap in HSE06 is 4.01 eV, and without phonons nothing is absorbed between the two.", "The transition across r²SCAN+rVV10's least direct gap, at the zone-boundary point k = (0.5, 0, 0.5), is allowed: its Kane energy 2|p|²/m is 2.74 eV, as a mean over polarisations (0.10 across c and 8.0 along c).", "Some polarisation reaches 1 per μm at 4.05 eV, and at 4.48 eV all of them do, a spread of 0.42 eV. By axis, it is first reached at 4.48 eV across c and 4.05 eV along c.", "Up to 11 eV, the mean ε₂, smoothed by 0.1 eV, has peaks of 3.3 at 4.7 eV, 4.2 at 6.1 eV and 3.0 at 9.4 eV.", "The remaining notes are on the crystal's structure and ground state.", "The crystal's relaxation moved far from the starting structure."]}, "run_times": {"this_property": ["HSE06 single point with band energies (10 atoms, 3×3×3 k-mesh, bands at 5 k-points): 16 s on 16 vCPUs (AMD EPYC).", "r²SCAN+rVV10 single point with independent-particle optics (10 atoms, 45 k-points, 115 bands, k·p interpolation between the k-points): 64 s on 4 vCPUs (Intel Xeon).", "r²SCAN+rVV10 single point with independent-particle optics (10 atoms, 45 k-points, 1 k-point for the optics, 33 empty bands): 88 s on 4 vCPUs (Intel Xeon).", "Together these used 14 vCPU-minutes."]}}